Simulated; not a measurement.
{"formula": "Ba2IrN", "space_group": "I-42d", "property": "relaxed structure and formation energy", "method": {"name": "r²SCAN+rVV10", "program": "our DFT code"}, "notes": ["A learned potential took the relaxation's first steps, and DFT finished it. No distortion of lower symmetry was looked for, except any that an order of spins or orbitals brings, so the crystal may be unstable against one.", "The values with spin–orbit coupling rest on a further run, with no atom moved. All the others leave it out. In our tests on six compounds, our DFT code and VASP differed by 0.01 eV per atom on average in the coupling's effect on the formation energy.", "The hull is built from a list of measured and predicted phases of these elements, in the same method. Most of those were relaxed by a learned potential and then loosely by DFT, which in a few left the potential's cell as it was.", "In our tests the cohesive energies of 22 transition metals missed by 0.4 eV per atom on average, and a compound carries its elements' errors in proportion.", "The states at the Fermi level are averaged over about 0.1 eV.", "The formation energy is relative to bcc Ba, fcc Ir and N₂ molecules."], "values": {"formation_energy_eV_per_atom": -0.582, "energy_above_hull_meV_per_atom": 29, "cohesive_energy_eV_per_atom": 4.79, "band_gap_eV": 0.0, "states_at_fermi_level_per_eV_per_atom": 0.57, "unenhanced_sommerfeld_coefficient_mJ_per_K2_per_mol_of_atoms": 1.34, "density_g_per_cm3": 6.65, "volume_Å3_per_atom": 30.04, "magnetic_order": "none", "formation_energy_with_spin_orbit_eV_per_atom": -0.572, "band_gap_with_spin_orbit_eV": 0.0, "states_at_fermi_level_with_spin_orbit_per_eV_per_atom": 0.55, "dimensions_of_bonding": 3, "is_polar": false, "nearest_neighbours_Å": {"Ir–N": 1.89, "Ba–N": 2.89}, "neighbours": {"Ba": "2 N at 2.89 Å (162° apart) and 4 Ir (2 at 3.19 and 2 at 3.71 Å)", "Ir": "2 N at 1.89 Å (180° apart) and 8 Ba (4 at 3.19 and 4 at 3.71 Å)", "N": "2 Ir at 1.89 Å (180° apart) and 4 Ba at 2.89 Å [NIr₂Ba₄ octahedron, angles 81 to 99°]"}, "shortest_distances_of_other_pairs_Å": {"Ba–Ba": 3.78, "Ir–Ir": 3.78}, "lowest_mixture_of_other_formulas": [{"formula": "BaIrN", "space_group": "P4/mmm", "share_of_atoms": 0.4, "formation_energy_eV_per_atom": -0.712, "structure_is_from": "our own calculations"}, {"formula": "Ba2N", "space_group": "R-3m", "share_of_atoms": 0.35, "formation_energy_eV_per_atom": -0.637, "structure_is_from": "the Materials Project"}, {"formula": "Ba8Ir7", "space_group": "P-6m2", "share_of_atoms": 0.25, "formation_energy_eV_per_atom": -0.282, "structure_is_from": "our own calculations"}], "energy_above_that_mixture_meV_per_atom": -4}, "structure": {"cell": {"a": 11.274, "c": 3.782}, "sites": [["Ba", "8d", 0.4592, 0.25, 0.125], ["Ir", "4a", 0, 0, 0], ["N", "4b", 0, 0, 0.5]], "relaxed_in": "r²SCAN+rVV10", "before_relaxation": {"source": "a calculated one from the Open Quantum Materials Database", "space_group": "I-42d", "cell": {"a": 11.359, "c": 3.817}, "sites": [["Ba", "8d", 0.4518, 0.25, 0.125], ["Ir", "4a", 0, 0, 0], ["N", "4b", 0, 0, 0.5]]}}, "notes_on_the_results": {"notes": ["The crystal lies 29 meV per atom above another structure of this formula, one from Alexandria in space group P4/mmm. That structure has a formation energy of −0.611 eV per atom and 30.5 Å³ per atom, and is listed with 4 atoms in its primitive cell. On its own mesh of k-points, that structure's gap is zero in r²SCAN+rVV10 (a full calculation may find another magnetic order, and a gap that differs by about 1 eV).", "No moments survive from a start with parallel spins."], "on_the_method": {"known_error": "On compounds with a large volume per atom in our tests, it missed measured formation enthalpies by 0.06 eV per atom and volumes by 1.7% on average. Its competing phases and elements may have used any of our builds. Put on one zero, their energies agreed within 0.13 meV per atom in nine of ten, but about one magnetic run in fifty ended in another state."}}, "run_times": {"relaxation_and_ground_state": ["The learned potential PET-MAD, first guess at the structure, which DFT may not use (8 atoms): 15 s on 4 vCPUs (AMD EPYC).", "Our DFT code, r²SCAN+rVV10 single point, 4 runs (8 atoms): from 17 s (375 k-points) to 53 s (160 k-points, spin-polarised, light settings) on 4 vCPUs, summing to 2.1 min.", "Our DFT code, r²SCAN+rVV10 relaxation (8 atoms, 160 k-points, 5 steps): 10 s on 16 vCPUs (AMD EPYC).", "Our DFT code, r²SCAN+rVV10 single point with band energies (8 atoms, 192 k-points, bands at 129 k-points): 13 s on 16 vCPUs (Intel Xeon).", "Our DFT code, r²SCAN+rVV10 single point with density of states (8 atoms, 81 k-points, 648-point k-mesh for the density of states): 21 s on 4 vCPUs (AMD EPYC).", "Our DFT code, r²SCAN+rVV10+SOC single point with density of states (8 atoms, 81 k-points, 648-point k-mesh for the density of states): 24 s on 16 vCPUs (AMD EPYC).", "Together these used 23 vCPU-minutes."]}}